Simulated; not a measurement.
{"formula": "RbIn(SeO3)2", "space_group": "Pnma", "property": "effective masses", "method": {"name": "r²SCAN without spin–orbit coupling or phonons, as the bare bands' conductivity masses, averaged over each edge's carriers at 300 K", "program": "The DFT code and BoltzTraP2 26.3.1", "known_error": "We have no test on bands as narrow as its holes', whose masses depend strongly on the functional, and whose real carriers often hop as small polarons, while in our tests the electrons' masses of 12 semiconductors were 8% off HSE06's."}, "notes": ["A carrier's mass is the harmonic mean over directions.", "The distance to the next band is the least at one k-point, among the states within 0.1 eV of the edge.", "The remaining notes are on the crystal's structure and ground state.", "The gap in r²SCAN is typically 20 to 30% too narrow, by our tests."], "values": {"electron_mass_mₑ": 0.51, "electron_masses_by_direction_mₑ": {"along b": 0.41, "along a": 0.47, "along c": 0.72}, "electron_density_of_states_mass_mₑ": 0.51, "effective_density_of_conduction_states_at_300_K_per_cm3": 9.1e+18, "conduction_bottom_at": "Γ", "distance_to_the_next_conduction_band_eV": 0.52, "hole_mass_mₑ": 5.6, "hole_masses_by_direction_mₑ": {"along a": 3.8, "along c": 5.0, "along b": 14}, "hole_density_of_states_mass_mₑ": 5.8, "effective_density_of_valence_states_at_300_K_per_cm3": 3.5e+20, "valence_top_at": "Γ", "distance_to_the_next_valence_band_eV": 0.0}, "structure": {"cell": {"a": 15.894, "b": 5.589, "c": 7.713}, "sites": [["Rb", "4c", 0.1102, 0.25, 0.079], ["In", "4c", 0.3713, 0.25, 0.1851], ["Se", "4c", 0.022, 0.25, 0.6191], ["Se", "4c", 0.2286, 0.25, 0.4985], ["O", "4c", 0.3334, 0.25, 0.4529], ["O", "4c", 0.4165, 0.25, 0.9181], ["O", "8d", 0.033, 0.0143, 0.7574], ["O", "8d", 0.2243, 0.0148, 0.6385]], "relaxed_in": "r²SCAN", "starting_structure": "a measured one from the Crystallography Open Database"}, "ground_state": {"method": "r²SCAN", "program": "dft", "energy_above_hull_meV_per_atom": 0, "magnetic_order": "none"}, "run_times": {"this_property": ["r²SCAN single point with band energies, 6 runs (40 atoms, 12 k-points): from 29 s (bands at 76 k-points) to 3.7 min (bands at 320 k-points) on 16 vCPUs, summing to 12 min.", "BoltzTraP2, band interpolation and Boltzmann transport (40 atoms, 12 bands, 439 irreducible k-points): 8 s on 4 vCPUs (AMD EPYC).", "Together these used 3.2 vCPU-hours."]}}